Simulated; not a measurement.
{"formula": "ZrNbNi2Ge4", "space_group": "P4mm", "property": "plasma frequency and Fermi velocity", "method": {"name": "r²SCAN", "program": "The DFT code and BoltzTraP2 26.3.1", "known_error": "In our tests on 28 metals, its plasma frequencies missed the measured ones by 13% in the median and were mostly too high, most of all in the magnets Fe and FeSn, at 1.7 and 2.6 times the measured."}, "notes": ["BoltzTraP2 interpolated the bands from 400 irreducible k-points. The sums over the Fermi surface are at 300 K, without spin–orbit coupling. The plasma frequency is Drude's, unscreened. All electrons are taken to have one mean free path λ, which isn't calculated. Correlations that make electrons heavier are left out.", "These are the figures of the magnetic order that is given, and can change much with that order.", "The remaining notes are on the crystal's structure and ground state.", "r²SCAN can give a metal moments that are too large, or that the real one lacks, and can choose the wrong order."], "caution": "The crystal's structure or ground state is in some doubt; see the notes after the results.", "structure": {"cell": {"a": 3.708, "c": 9.011}, "sites": [["Zr", "1a", 0, 0, 0], ["Nb", "1b", 0.5, 0.5, 0.472], ["Ni", "2c", 0.5, 0, 0.7295], ["Ge", "1a", 0, 0, 0.5632], ["Ge", "1b", 0.5, 0.5, 0.8916], ["Ge", "2c", 0.5, 0, 0.2431]], "relaxed_in": "r²SCAN", "starting_structure": "a calculated one from the Open Quantum Materials Database"}, "values": {"plasma_frequency_eV": 2.71, "rms_fermi_velocity_1e5_m_per_s": 3.67, "resistivity_times_mean_free_path_1e-16_ohm_m2": 26.7, "lowest_plasma_frequency_eV": 2.23, "highest_plasma_frequency_eV": 2.93, "resistivity_times_mean_free_path_along_best_axis_1e-16_ohm_m2": 23.2, "resistivity_times_mean_free_path_along_worst_axis_1e-16_ohm_m2": 38.6, "spin_polarisation_of_current_percent": 20}, "ground_state": {"method": "r²SCAN", "program": "dft", "energy_above_hull_meV_per_atom": 39, "magnetic_order": "ferromagnetic", "kind_of_order_is_decided_in_this_method": false}, "notes_on_the_results": {"notes": ["The plasma frequency is 2.93 eV in the ab plane and 2.23 along c, with a root mean square of 2.71.", "The resistivity times λ is 23.2 × 10⁻¹⁶ Ω m² in the ab plane and 38.6 along c, with a harmonic mean of 26.7.", "The mean plasma frequency is 2.11 eV for the majority spin and 1.71 eV for the minority spin, which add in squares. In these sums the two spins have 0.15 and 0.17 states per eV and atom, with root-mean-square velocities of 4.18 and 3.16 × 10⁵ m/s. With one relaxation time, the current's spin polarisation is 20%, in favour of the majority spin.", "The remaining notes are on the crystal's structure and ground state.", "The magnetic order is undecided, since the lowest states are too close to rank with confidence."]}, "run_times": {"this_property": ["r²SCAN single point with band energies, 5 runs (8 atoms, 784 k-points, spin-polarised): from 14 s (bands at 72 k-points) to 50 s (bands at 320 k-points) on 16 vCPUs (AMD EPYC), summing to 2.5 min.", "BoltzTraP2, band interpolation and Boltzmann transport, 3 runs (8 atoms, 9 bands): from 4 s (72 irreducible k-points) to 5 s (400 irreducible k-points) on 4 vCPUs (Intel Xeon), summing to 14 s.", "Together these used 40 vCPU-minutes."]}}